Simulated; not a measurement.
{"formula": "GeSiTe3", "space_group": "P-31m", "property": "vacancy", "of": {"defect": "Si vacancy", "charge": 0}, "method": {"name": "r²SCAN+rVV10 supercell, relaxed in a fixed cell", "program": "dft", "known_error": "In 25 pure metals the vacancy's energy was 0.3 eV from the measured one on average and up to 1.1 eV off; no alloy or metallic compound was checked, and of magnetic compounds only two oxides, whose O vacancies were 0.3 and 0.9 eV too high."}, "notes": ["It is in a supercell of 60 atoms that repeats every 11.9 Å.", "Its cell was run without spin, so no moment was looked for.", "In the compound the chemical potential of Si is at most its element's, and wherever it is lower, the vacancy costs less by as much.", "The values leave out spin–orbit coupling."], "values": {"formation_energy_with_its_atom_put_in_its_element_eV": 1.44, "the_same_with_no_atom_moved_eV": 2.95, "element_as": "Si (space group Fd-3m)", "change_of_net_moment_muB": null}, "structure": {"cell": {"a": 6.88, "c": 7.074}, "sites": [["Ge", "2c", "1/3", "2/3", 0], ["Si", "2e", 0, 0, 0.1633], ["Te", "6k", 0.3491, 0, 0.2659]], "relaxed_in": "r²SCAN+rVV10", "starting_structure": "a calculated one from the Open Quantum Materials Database"}, "ground_state": {"method": "r²SCAN+rVV10", "program": "dft", "energy_above_hull_meV_per_atom": 10, "magnetic_order": "none"}, "notes_on_the_results": {"notes": ["Relaxing moves the nearest atoms: 1 Si by 1.15 Å inwards; 3 Te by 0.28 Å inwards. The distances that shorten by 0.4 Å or more, to under 3.6 Å, are 3 Si–Te from 3.87 to 2.72 Å.", "A learned potential (PET-OMat) gave DFT its first guess, and found no other low minimum by pushing the atoms around this vacancy. From the undistorted crystal, DFT reached the same energy."]}, "run_times": {"this_property": ["The learned potential PET-OMat, relaxations of a supercell with a vacancy (59 atoms, 1 defect position): 25 s on 16 vCPUs (Intel Xeon).", "r²SCAN+rVV10 relaxation in a fixed cell, 3 runs (18 k-points): from 71 s (59 atoms, 5 steps) to 89 s (59 atoms, 9 steps) on 16 vCPUs (AMD EPYC), summing to 3.9 min.", "r²SCAN+rVV10 single point, 2 runs (10 atoms): 14 s (108 k-points) and 17 s (600 k-points) on 4 vCPUs.", "r²SCAN+rVV10 single point, 2 runs (59 atoms): 34 s (18 k-points) and 2.0 min (100 k-points) on 16 vCPUs (AMD EPYC).", "Together these used 1.9 vCPU-hours.", "Its runs, timed or not, include those on the perfect crystal, but not any shared ones behind its element's energy."]}}